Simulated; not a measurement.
{"formula": "Rb3TlNp2Se6", "space_group": "C2/m", "property": "effective masses", "method": {"name": "r²SCAN+rVV10 without spin–orbit coupling or phonons, as the bare bands' conductivity masses, averaged over each edge's carriers at 300 K", "program": "Our DFT code and BoltzTraP2 26.3.1", "known_error": "We have no test on magnets or on bands as narrow as its electrons', whose masses depend strongly on the functional, and whose real carriers often hop as small polarons."}, "notes": ["A carrier's mass is the harmonic mean over directions.", "The distance to the next band is the least at one k-point, among the states within 0.1 eV of the edge.", "The moments are held in their order, which a real crystal may have lost at 300 K. Another order, even of nearly the same energy, can halve or double a heavy mass.", "Values are capped at 50 mₑ. A heavier mass is only rough, and the interpolation's noise can make it far too light.", "In reality an actinide's 5f bands are much changed by spin–orbit coupling and by correlation, which are left out, so the figures for any edge that is made of them are only a rough guide.", "Coordinates of k are in the reciprocal axes of the conventional cell.", "The remaining notes are on the crystal's structure and ground state.", "A partly filled 5f shell has several states in r²SCAN, and a calculation can end in one that is up to 0.1 eV per atom above the lowest, with another gap and another ranking of the magnetic orders.", "The ground state's moments on neptunium are the spins alone, without the orbital moments that spin–orbit coupling brings. The real moments on neptunium, and their order, may be quite different, or they may vanish.", "r²SCAN puts the filled 5f levels of neptunium too high and the empty ones too low, so the real gap may be much wider than r²SCAN's.", "With spin–orbit coupling a gap in r²SCAN+rVV10 is usually too narrow, so it needn't be nearer the real one than the gap without.", "r²SCAN+rVV10 can choose the wrong magnetic order, or give one to a crystal that really has none."], "caution": "Some of these results are doubtful; see the notes after them.", "values": {"electron_mass_mₑ": 14, "electron_masses_by_direction_mₑ": {"along b": 6.0, "at 20° from [101]": 21, "at 20° from [10−1]": "over 50"}, "electron_density_of_states_mass_mₑ": 13, "effective_density_of_conduction_states_at_300_K_per_cm3": 1.2e+21, "conduction_bottom_at": "near k = (0, 0.39, 0.5)", "distance_to_the_next_conduction_band_of_its_spin_eV": 0.05, "hole_mass_mₑ": 1.8, "hole_masses_by_direction_mₑ": {"along c": 1.0, "along b": 1.5, "normal to the bc plane": 31}, "hole_density_of_states_mass_mₑ": 2.2, "effective_density_of_valence_states_at_300_K_per_cm3": 8.2e+19, "valence_top_at": "zone-boundary point k = (0, 0, 0.5)", "distance_to_the_next_valence_band_of_its_spin_eV": 0.36}, "structure": {"cell": {"a": 19.808, "b": 4.304, "c": 9.43, "beta": 105.35}, "sites": [["Rb", "2a", 0, 0, 0], ["Rb", "4i", 0.3491, 0, 0.6604], ["Tl", "2c", 0, 0, 0.5], ["Np", "4i", 0.33, 0, 0.1649], ["Se", "4i", 0.174, 0, 0.6384], ["Se", "4i", 0.1787, 0, 0.052], ["Se", "4i", 0.4702, 0, 0.2409]], "relaxed_in": "r²SCAN+rVV10", "starting_structure": "a calculated one from the Alexandria database"}, "ground_state": {"method": "r²SCAN+rVV10", "program": "our DFT code", "energy_above_hull_meV_per_atom": 16, "magnetic_order": "antiferromagnetic"}, "repeats": [{"of": "a calculation of effective masses", "report": ["Carrier masses, on the structure that our DFT code relaxed, by BoltzTraP2 on VASP's bands in r²SCAN+rVV10 without spin–orbit coupling, whose gap is 0.59 eV. They are averaged over the carriers in all of a band edge's valleys at 300 K, with one relaxation time. Below, k is in the reciprocal axes of the conventional cell.", "Electrons, whose edge lies at a point near k = (0, 0.39, 0.5): 6.22 mₑ along b, 21.6 at 20° from [101] and 360 at 20° from [10−1], with a harmonic mean of 14.3. Their density-of-states mass, with all bands and valleys, is 13.3 mₑ. At the edge's own wavevector, the next band of its spin lies 0.13 eV higher. Among the states within 0.1 eV of the edge, that vertical distance falls to about 0.05 eV.", "Holes, whose edge lies at the zone-boundary point k = (0, 0, 0.5): 1.01 mₑ at 2° from c, 1.50 along b and 23.3 at 2° from the normal to the bc plane, with a harmonic mean of 1.76. Their density-of-states mass, with all bands and valleys, is 2.11 mₑ. At the edge's own wavevector, the next band of its spin lies 0.44 eV lower. Among the states within 0.1 eV of the edge, that vertical distance falls to about 0.35 eV.", "A mass over 50 mₑ is only rough, and the interpolation's noise can make it far too light.", "Each run chooses its own uniform k-mesh, which here has 160 points, so part of any difference from another run may be the mesh's.", "In reality an actinide's 5f bands are much changed by spin–orbit coupling and by correlation, which are left out, so the figures for any edge that is made of them are only a rough guide."], "run_times": {"this_calculation": ["BoltzTraP2, band interpolation and Boltzmann transport (12 atoms, 10 bands, 561 irreducible k-points): 8 s on 4 vCPUs (AMD EPYC)."]}}], "notes_on_the_results": {"notes": ["Electrons, whose edge lies at a point near k = (0, 0.39, 0.5): 6.03 mₑ along b, 20.6 at 20° from [101] and 330 at 20° from [10−1], with a harmonic mean of 13.8. Their density-of-states mass, with all bands and valleys, is 13.1 mₑ. At the edge's own wavevector, the next band of its spin lies 0.13 eV higher. Among the states within 0.1 eV of the edge, that vertical distance falls to about 0.05 eV.", "HSE06 puts the conduction bottom at zone-boundary point k = (0.5, 0.5, −0.5), so the electrons' masses may differ from these.", "The gap of these bands, 0.55 eV, is well under HSE06's, 1.24, so their edges may be other states than the real ones, or have other shapes."]}, "run_times": {"this_property": ["Our DFT code, r²SCAN+rVV10 single point with band energies, 6 runs (12 atoms, 120 k-points, spin-polarised): from 3.0 min (bands at 1 k-point) to 10 min (bands at 258 k-points) on 16 vCPUs (Intel Xeon), summing to 44 min.", "BoltzTraP2, band interpolation and Boltzmann transport (12 atoms, 10 bands, 562 irreducible k-points): 7 s on 4 vCPUs (AMD EPYC).", "Together these used 12 vCPU-hours."]}}